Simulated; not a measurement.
{"molecule": "TiCpBr3", "what": "The cross section and rate for the ionisation of tribromo(cyclopentadienyl)titanium by electrons, with its polarisability, in the gas", "formula": "C5H5Br3Ti", "ligands": {"Cp": "cyclopentadienyl"}, "about": "Each species is calculated as one molecule in vacuum, in its lowest form found. Molecules are chosen to fill series, and some have never been made.", "series": ["The ions of MCpBr3, in the gas", "The ions of TiBr3X, in the gas", "The ions of TiCpX3, in the gas", "The ions of TiCpBrₙ, in the gas"], "method": {"structure": "The lowest form found of the neutral, a singlet, from starts that the learned potential OrbMol-v2 proposed. It was relaxed in ωB97X-D3(BJ), in PySCF.", "cross_section": "The binary-encounter-Bethe (BEB) model of Kim and Rudd (Phys. Rev. A 50, 3954), a formula with no fitted constant, on the binding and kinetic energies of Hartree–Fock orbitals from PySCF 2.15.1. Those are in def2-TZVP. The level with the largest share (95%) of the orbital that ωB97X-D3(BJ)'s ion lacks is moved to ωB97M-V's vertical ionisation energy, as is any that lies above that, and the others keep Hartree–Fock's energies, which are often too deep. The rates depend strongly on those levels, so they're rougher than the peak. It's the total over all the ions that a collision gives, but leaves out excitation followed by autoionisation. Orbitals of like energies are listed together. Atoms beyond Ne have that basis uncontracted, and SBKJC core potentials, after Huo and Kim (Chem. Phys. Lett. 319, 576). Ionisation from those cores is left out.", "on_G₀W₀'s_levels": "The same sum, on ωB97X-D3(BJ)'s orbitals in that basis, with their binding energies from PySCF's G₀W₀ (density-fitted, by analytic continuation), and with no level moved. Each estimates a band of the photoelectron spectrum, without spin–orbit coupling, though beyond about 20 eV a real band often breaks up into satellites. Levels that DFT puts deeper than 40 eV only keep DFT's energies, and are marked so. A level's make-up is Löwdin's, in the free atoms' orbitals.", "dipole_and_polarisability": "ωB97M-V without its VV10 term, in PySCF, with all electrons in x2c-TZVPPall and diffuse functions. The polarisability is the electronic part alone, from the dipole in small static fields."}, "checks_against_measurements": ["On 1 measured peak cross section of a transition metal's compound, BEB on Hartree–Fock's levels is off by 0.30 Å² (2.0%), but that is too few to judge. BEB on G₀W₀'s levels is off by 9.7%.", "The rates, and the cross sections away from the peak, aren't checked.", "On 23 measured first photoelectron bands of transition metals' compounds (mostly closed shells), G₀W₀ is off by a mean of 0.25 eV (2.6%) and at most 0.7 eV, which passes the limit of 5% that was set beforehand. Their deeper levels aren't checked.", "On 16 measured polarisabilities (of hydrides, halides, three metallocenes and OsO4), ωB97M-V is off by a mean of 0.31 Å³ (3.6%), which passes the limit of 6% that was set beforehand, as do its trends. It had no case like this one, so this counts as unchecked."], "vertical_ionisation_energy_eV": {"ωB97M-V": 9.41, "PBE0-D3(BJ)": 9.08, "r²SCAN-D4": 8.91, "B2GP-PLYP-D3(BJ)": 9.2}, "Hartree–Fock_orbitals_[binding_eV,kinetic_eV,electrons]": [[9.9, 27.7, 4, "moved to the ionisation energy"], [10.5, 19.0, 2], [11.8, 21.7, 6], [12.0, 23.0, 4], [12.6, 28.4, 4], [12.9, 20.1, 2], [15.8, 36.9, 4], [16.3, 25.2, 2], [16.5, 34.5, 4], [20.7, 26.4, 2], [21.6, 36.2, 4], [27.3, 16.6, 4], [27.6, 13.5, 2], [27.8, 39.9, 4], [33.6, 38.6, 2], [53.7, 66.5, 6], [84.2, 37.7, 2], [307.2, 435.9, 10]], "BEB_cross_section_Å²": {"10 eV": 0.193, "12 eV": 1.19, "15 eV": 4.72, "20 eV": 10.4, "30 eV": 17.9, "50 eV": 23.7, "70 eV": 24.7, "100 eV": 23.6, "200 eV": 18.3, "500 eV": 10.6, "1000 eV": 6.37}, "its_peak": {"eV": 69, "Å²": 24.7}, "BEB_rate_coefficient_for_Maxwellian_electrons_m³_per_s": {"kT = 2 eV": {"value": 7.6e-16, "with_the_methods'_highest_and_lowest_ionisation_energies": [7.6e-16, 9.1e-16]}, "kT = 3 eV": {"value": 6e-15, "with_the_methods'_highest_and_lowest_ionisation_energies": [6e-15, 6.7e-15]}, "kT = 5 eV": {"value": 3.8e-14, "with_the_methods'_highest_and_lowest_ionisation_energies": [3.8e-14, 4e-14]}, "kT = 10 eV": {"value": 1.8e-13, "with_the_methods'_highest_and_lowest_ionisation_energies": [1.8e-13, 1.9e-13]}}, "on_G₀W₀'s_levels": {"G₀W₀_levels_[binding_eV,kinetic_eV,electrons,make-up]": [[9.4, 27.1, 4, "66% Br 4p, 30% C 2p"], [9.8, 19.3, 2, "100% Br 4p"], [10.9, 22.9, 6, "72% Br 4p"], [11.2, 26.9, 4, "56% Br 4p, 24% C 2p"], [11.5, 33.0, 4, "72% Br 4p, 20% Ti 3d"], [11.8, 20.6, 2, "86% Br 4p"], [14.2, 37.3, 4, "77% C 2p"], [14.6, 26.4, 2, "84% C 2p"], [14.9, 35.4, 4, "70% C 2p, 26% H 1s"], [18.6, 26.7, 2, "55% C 2p, 29% H 1s"], [19.1, 37.0, 4, "49% C 2p, 25% C 2s"], [23.4, 17.1, 4, "85% Br 4s"], [23.5, 13.8, 2, "86% Br 4s"], [23.6, 40.6, 4, "50% C 2s, 26% C 2p"], [28.2, 39.4, 2, "62% C 2s, 25% C 2p"], [46.1, 65.3, 6, "98% Ti 3p", "DFT's"], [71.4, 37.1, 2, "97% Ti 3s", "DFT's"], [281.0, 435.4, 10, "99% C 1s", "DFT's"]], "BEB_cross_section_Å²": {"10 eV": 0.219, "12 eV": 1.98, "15 eV": 6.21, "20 eV": 12.8, "30 eV": 21.2, "50 eV": 27.3, "70 eV": 28.1, "100 eV": 26.7, "200 eV": 20.6, "500 eV": 11.8, "1000 eV": 7.08}, "its_peak": {"eV": 66, "Å²": 28.1}, "BEB_rate_coefficient_for_Maxwellian_electrons_m³_per_s": {"kT = 2 eV": 1e-15, "kT = 3 eV": 7.9e-15, "kT = 5 eV": 4.7e-14, "kT = 10 eV": 2.2e-13}, "agreement": "Its first level, at 9.41 eV, is 1% below ωB97M-V's vertical ionisation energy without its spin–orbit shift. Its peak is 14% above that on Hartree–Fock's levels, and its rate at kT = 3 eV is 31% above theirs."}, "in_ωB97M-V": {"dipole_moment_D": 4.61, "mean_polarisability_Å³": 22.8}, "atoms_in_ωB97X-D3(BJ)_Å": "Ti 0.000 0.000 0.000; C 0.738 1.321 1.751; C -0.285 0.484 2.264; C -1.487 0.804 1.591; C -1.215 1.863 0.682; C 0.156 2.188 0.789; H 1.794 1.277 2.016; H -0.155 -0.306 3.001; H -2.444 0.297 1.710; H -1.928 2.308 -0.010; H 0.686 2.932 0.198; Br -1.805 -0.522 -1.420; Br 0.713 -2.110 0.771; Br 1.711 0.628 -1.493", "run_times": ["ωB97X-D3(BJ) relaxations of a neutral species, with its vibrations, and its single points in four functionals and with spin–orbit coupling, and its ions at that structure, its Hartree–Fock orbitals and its dipole in small fields, in PySCF (14 atoms): 2,305 s on 8 vCPUs (AMD EPYC).", "ωB97X-D3(BJ) single points of a neutral and its cation, with the neutral's Hartree–Fock orbitals and G0W0 levels, in PySCF (14 atoms): 412 s on 8 vCPUs (Intel Xeon)."]}